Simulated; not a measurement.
{"formula": "C2H14Cl2CuN10O14", "space_group": "P-1", "property": "effective masses", "method": {"name": "r²SCAN+rVV10 without spin–orbit coupling or phonons, as the bare bands' conductivity masses, averaged over each edge's carriers at 300 K", "program": "The DFT code and BoltzTraP2 26.3.1"}, "notes": ["A carrier's mass is the harmonic mean over directions.", "The distance to the next band is the least at one k-point, among the states within 0.1 eV of the edge.", "A density-of-states mass is that of one band with both spins which would hold as many carriers.", "The moments are held in their order, which a real crystal may have lost at 300 K. Another order, even of nearly the same energy, can halve or double a heavy mass.", "Values are capped at 50 mₑ. A heavier mass is only rough, and the interpolation's noise can make it far too light.", "Coordinates of k are in the reciprocal axes of the conventional cell.", "The remaining notes are on the crystal's structure and ground state.", "Without a U, the gap in r²SCAN+rVV10 of a compound with moments on an open d shell can be several times too narrow.", "r²SCAN+rVV10 can choose the wrong magnetic order, or give one to a crystal that really has none."], "caution": "Some of these results are doubtful; see the notes after them.", "structure": {"cell": {"a": 7.426, "b": 7.713, "c": 7.786, "alpha": 71.86, "beta": 74.32, "gamma": 77.26}, "sites": [["Cu", "1a", 0, 0, 0], ["C", "2i", 0.0105, 0.3822, 0.7998], ["N", "2i", 0.0093, 0.4359, 0.2552], ["N", "2i", 0.104, 0.7249, 0.0569], ["N", "2i", 0.1592, 0.2876, 0.7123], ["N", "2i", 0.1919, 0.0947, 0.7774], ["N", "2i", 0.2565, 0.6434, 0.9536], ["H", "2i", 0.0802, 0.6281, 0.6307], ["H", "2i", 0.1292, 0.3612, 0.2018], ["H", "2i", 0.2001, 0.0401, 0.6711], ["H", "2i", 0.2489, 0.3521, 0.5921], ["H", "2i", 0.3217, 0.0587, 0.8108], ["H", "2i", 0.4127, 0.5757, 0.3407], ["H", "2i", 0.4606, 0.3794, 0.3119], ["Cl", "2i", 0.2724, 0.9522, 0.3054], ["O", "2i", 0.1319, 0.8373, 0.4229], ["O", "2i", 0.1912, 0.0874, 0.1582], ["O", "2i", 0.3019, 0.475, 0.9864], ["O", "2i", 0.3292, 0.0472, 0.4102], ["O", "2i", 0.347, 0.7511, 0.8223], ["O", "2i", 0.3704, 0.4562, 0.3848], ["O", "2i", 0.4357, 0.8376, 0.224]], "relaxed_in": "r²SCAN+rVV10", "starting_structure": "a measured one from the Crystallography Open Database"}, "values": {"electron_mass_mₑ": "over 50", "electron_masses_by_direction_mₑ": {"at 10° from c": "over 50", "at 19° from [11−1]": "over 50", "at 14° from [1−10]": "over 50"}, "electron_density_of_states_mass_mₑ": 16, "effective_density_of_conduction_states_at_300_K_per_cm3": 1.6e+21, "conduction_bottom_at": "zone-boundary point k = (0, 0, 0.5)", "distance_to_the_next_conduction_band_of_its_spin_eV": 1.11, "distance_to_the_conduction_bottom_of_the_other_spin_eV": 1.12, "hole_mass_mₑ": "over 50", "hole_masses_by_direction_mₑ": {"at 15° from c": "over 50", "at 4° from a": "over 50", "at 6° from the normal to the ac plane": "over 50"}, "hole_density_of_states_mass_mₑ": 14, "effective_density_of_valence_states_at_300_K_per_cm3": 1.3e+21, "valence_top_at": "zone-boundary point k = (0.5, 0.5, 0)", "distance_to_the_next_valence_band_of_its_spin_eV": 0.56, "distance_to_the_valence_top_of_the_other_spin_eV": 0.1}, "ground_state": {"method": "r²SCAN+rVV10", "program": "dft", "energy_above_hull_meV_per_atom": 492, "magnetic_order": "ferromagnetic", "kind_of_order_is_decided_in_this_method": false}, "notes_on_the_results": {"notes": ["Electrons, whose edge lies at the zone-boundary point k = (0, 0, 0.5): 170 mₑ at 10° from c, 550 at 19° from [11−1] and 620 at 14° from [1−10], with a harmonic mean of 320. Their density-of-states mass, that of one band with both spins which would hold as many carriers as all their valleys do, is 15.8 mₑ. At the edge's own wavevector, the next band of its spin lies 1.30 eV higher. Among the states within 0.1 eV of the edge, that vertical distance falls to about 1.11 eV. The other spin's edge lies about 1.12 eV higher.", "Holes, whose edge lies at the zone-boundary point k = (0.5, 0.5, 0): 89 mₑ at 15° from c, 120 at 4° from a and 250 at 6° from the normal to the ac plane, with a harmonic mean of 130. Their density-of-states mass, that of one band with both spins which would hold as many carriers as all their valleys do, is 13.8 mₑ. At the edge's own wavevector, the next band of its spin lies 0.56 eV lower. Among the states within 0.1 eV of the edge, that vertical distance is no smaller. The other spin's edge lies about 0.10 eV lower.", "The gap of these bands, 1.92 eV, is well under HSE06's, 4.24, but HSE06 can overstate the gaps of such compounds, so either may be the nearer.", "The remaining notes are on the crystal's structure and ground state.", "The magnetic order is undecided, since the lowest states are too close to rank with confidence. The spins lie 7.4 Å or more apart and hardly couple, so they would be paramagnetic at all but the lowest temperatures."], "on_the_method": {"known_error": "We have no test on magnets or on crystals of molecules or on bands as narrow as its electrons' and holes', whose masses depend strongly on the functional, and whose real carriers often hop as small polarons."}}, "run_times": {"this_property": ["r²SCAN+rVV10 single point with band energies, 4 runs (43 atoms, 96 k-points, spin-polarised): from 45 s (bands at 40 k-points) to 1.8 min (bands at 320 k-points) on 16 vCPUs, summing to 5.1 min.", "BoltzTraP2, band interpolation and Boltzmann transport (43 atoms, 3 bands, 76 irreducible k-points): 2 s on 4 vCPUs (AMD EPYC).", "Together these used 82 vCPU-minutes."]}}